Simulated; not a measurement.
{"formula": "Ge2SiAs3", "space_group": "C2/m", "property": "relaxed structure and formation energy", "method": {"name": "r²SCAN+rVV10", "program": "dft", "known_error": "On layered crystals in our tests, it missed measured formation enthalpies by 0.08 eV per atom and volumes by 1.9% on average. Its competing phases and elements may have used any of our builds. Put on one zero, their energies agreed within 0.13 meV per atom in nine of ten, but about one magnetic run in fifty ended in another state."}, "notes": ["The hull is built from a list of measured and predicted phases of these elements, in the same method. Most of those were relaxed by a learned potential and then loosely by DFT, which in a few left the potential's cell as it was.", "A label such as Ge1 counts that element's sites, in the structure's order."], "caution": "Some of these results are doubtful; see the notes after them.", "values": {"formation_energy_eV_per_atom": -0.072, "energy_above_hull_meV_per_atom": 4, "cohesive_energy_eV_per_atom": 3.76, "band_gap_eV": 0.77, "gap_is_direct": false, "least_direct_gap_eV": 1.12, "density_g_per_cm3": 4.71, "volume_Å3_per_atom": 23.41, "magnetic_order": "none", "dimensions_of_bonding": 2, "is_polar": false, "nearest_neighbours_Å": {"Si–As": 2.37, "Ge–Si": 2.39, "Ge–As": 2.44, "Ge–Ge": 2.45}, "neighbours": {"Ge1": "1 Ge at 2.45 Å and 3 As (2 at 2.45 and 1 at 2.49 Å) [GeAs₃, with angles of 99 and 115°]", "Ge2": "1 Si at 2.39 Å and 3 As (2 at 2.44 and 1 at 2.45 Å) [GeSiAs₃ tetrahedron, angles 100 to 120°]", "Si": "3 As (1 at 2.37 and 2 at 2.40 Å) and 1 Ge at 2.39 Å [SiAs₃Ge tetrahedron, angles 103 to 122°]", "As1": "2 Si at 2.40 Å and 1 Ge at 2.49 Å", "As2": "1 Si at 2.37 Å and 2 Ge at 2.44 Å", "As3": "3 Ge at 2.45 Å"}, "shortest_distances_of_other_pairs_Å": {"Si–Si": 3.74}, "lowest_mixture_of_other_formulas": [{"formula": "GeAs", "space_group": "C2/m", "share_of_atoms": 0.5, "formation_energy_eV_per_atom": -0.056, "structure_is_from": "the Materials Project"}, {"formula": "GeSi2As3", "space_group": "C2/m", "share_of_atoms": 0.5, "formation_energy_eV_per_atom": -0.095, "structure_is_from": "OQMD"}], "energy_above_that_mixture_meV_per_atom": 4}, "structure": {"cell": {"a": 16.115, "b": 3.741, "c": 9.607, "beta": 104.11}, "sites": [["Ge", "4i", 0.0685, 0, 0.0895], ["Ge", "4i", 0.2598, 0, 0.7049], ["Si", "4i", 0.371, 0, 0.5799], ["As", "4i", 0.0385, 0, 0.3313], ["As", "4i", 0.3406, 0, 0.3256], ["As", "4i", 0.3428, 0, 0.9547]], "relaxed_in": "r²SCAN+rVV10", "before_relaxation": {"source": "a calculated one, made by putting other elements into a structure from the Materials Project or the Crystallography Open Database and relaxing it with the learned potential PET-OMat", "space_group": "C2/m", "cell": {"a": 18.387, "b": 3.785, "c": 10.649, "beta": 112.88}, "sites": [["Ge", "4i", 0.0668, 0, 0.0935], ["Ge", "4i", 0.2678, 0, 0.6921], ["Si", "4i", 0.3642, 0, 0.5906], ["As", "4i", 0.0492, 0, 0.3158], ["As", "4i", 0.3259, 0, 0.3485], ["As", "4i", 0.3544, 0, 0.9379]]}}, "notes_on_the_results": {"notes": ["DFT reaches this structure both by itself and after a learned potential has taken the relaxation's first steps. No distortion of lower symmetry was looked for, except any that an order of spins or orbitals brings, so the crystal may be unstable against one.", "Through its 3 As, each Ge shares corners with 4 Ge (Ge–As–Ge 92 to 100°) and 2 Si. Through its 3 As, Si shares corners with 4 Ge and 2 Si (Si–As–Si 103°).", "The strongest bonds, judged by their lengths, form layers, and the shortest contact between those is As–As at 3.57 Å.", "The formation energy is relative to diamond Ge, diamond Si and grey As.", "Another structure of this formula, one from OQMD in space group C2/m too, lies 1 meV per atom below the crystal, which counts as a tie, and has nearly the same volume.", "No moments survive from a start with parallel spins.", "The band gap is indirect, from a point near k = (1, 0.03, −0.5) to a point near k = (1, 0.47, −0.5). The least direct gap lies at the zone-boundary point k = (1, 0, −0.5). Here k is in the reciprocal axes of the conventional cell.", "At its size, the gap in r²SCAN+rVV10 is typically 20 to 40% too narrow, by our tests, and can be under half the real one."]}, "run_times": {"relaxation_and_ground_state": ["The learned potential PET-MAD, first guess at the structure, which DFT may not use (12 atoms): 18 s on 4 vCPUs (AMD EPYC).", "r²SCAN+rVV10 single point, 2 runs (12 atoms, 36 k-points, spin-polarised): 10 to 18 s each on 4 vCPUs.", "r²SCAN+rVV10 relaxation, 5 runs (12 atoms): from 6 s (36 k-points, 2 steps) to 31 s (144 k-points, 7 steps) on 4 vCPUs, summing to 86 s.", "r²SCAN+rVV10 single point with band energies (12 atoms, 96 k-points, bands at 140 k-points): 15 s on 16 vCPUs (AMD EPYC).", "r²SCAN+rVV10 single point with band energies, 2 runs (12 atoms, 96 k-points): 11 s (bands at 14 k-points) and 29 s (bands at 30 k-points) on 4 vCPUs.", "Together these used 15 vCPU-minutes."]}}